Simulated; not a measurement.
{"formula": "IrSi3P3", "space_group": "P2_1", "property": "relaxed structure and formation energy", "method": {"name": "r²SCAN", "program": "dft", "known_error": "On compounds other than oxides and halides in our tests, it missed measured formation enthalpies by 0.06 eV per atom and volumes by 1.6% on average. Its competing phases and elements may have used any of our builds. Put on one zero, their energies agreed within 0.13 meV per atom in nine of ten, but about one magnetic run in fifty ended in another state."}, "notes": ["A learned potential took the relaxation's first steps, and DFT finished it. No distortion of lower symmetry was looked for, except any that an order of spins or orbitals brings, so the crystal may be unstable against one.", "The values with spin–orbit coupling rest on a further run, with no atom moved. All the others leave it out.", "The hull is built from a list of measured and predicted phases of these elements, in the same method. Most of those were relaxed by a learned potential and then loosely by DFT, which in a few left the potential's cell as it was.", "In our tests the cohesive energies of 22 transition metals missed by 0.4 eV per atom on average, and a compound carries its elements' errors in proportion.", "A label such as Ir1 counts that element's sites, in the structure's order.", "The formation energy is relative to fcc Ir, diamond Si and black P (measured enthalpies usually start from red P or else from white P, which lies higher).", "The gap in r²SCAN is typically 20 to 30% too narrow, by our tests."], "structure": {"cell": {"a": 6.078, "b": 5.884, "c": 13.041, "beta": 90.04}, "sites": [["Ir", "2a", 0.0154, 0, 0.12], ["Ir", "2a", 0.4861, 0.9276, 0.6205], ["Si", "2a", 0.0295, 0.8787, 0.8272], ["Si", "2a", 0.1245, 0.8687, 0.5724], ["Si", "2a", 0.13, 0.8931, 0.2852], ["Si", "2a", 0.34, 0.4292, 0.8185], ["Si", "2a", 0.4161, 0.3021, 0.5489], ["Si", "2a", 0.438, 0.4614, 0.0707], ["P", "2a", 0.0596, 0.4788, 0.5705], ["P", "2a", 0.0955, 0.6177, 0.0523], ["P", "2a", 0.1445, 0.5071, 0.3191], ["P", "2a", 0.3681, 0.0424, 0.7883], ["P", "2a", 0.3866, 0.0744, 0.0729], ["P", "2a", 0.4718, 0.0408, 0.3254]], "relaxed_in": "r²SCAN", "before_relaxation": {"source": "a guess, made by putting other elements into another crystal's structure, and relaxing or resizing it with learned potentials", "space_group": "P2_1", "cell": {"a": 6.09, "b": 5.901, "c": 13.074, "beta": 90.05}, "sites": [["Ir", "2a", 0.0164, 0, 0.1209], ["Ir", "2a", 0.4841, 0.9288, 0.6197], ["Si", "2a", 0.031, 0.8781, 0.8267], ["Si", "2a", 0.1224, 0.8697, 0.5723], ["Si", "2a", 0.1289, 0.8923, 0.2856], ["Si", "2a", 0.3398, 0.4279, 0.8177], ["Si", "2a", 0.4156, 0.3046, 0.5496], ["Si", "2a", 0.4373, 0.4585, 0.0704], ["P", "2a", 0.0598, 0.4806, 0.5706], ["P", "2a", 0.0959, 0.6152, 0.0534], ["P", "2a", 0.1444, 0.5064, 0.3188], ["P", "2a", 0.3688, 0.0423, 0.789], ["P", "2a", 0.3891, 0.073, 0.0728], ["P", "2a", 0.4696, 0.0408, 0.3251]]}}, "values": {"formation_energy_eV_per_atom": -0.502, "energy_above_hull_meV_per_atom": 31, "cohesive_energy_eV_per_atom": 4.97, "band_gap_eV": 1.65, "gap_is_direct": false, "least_direct_gap_eV": 1.85, "density_g_per_cm3": 5.26, "volume_Å3_per_atom": 16.66, "magnetic_order": "none", "formation_energy_with_spin_orbit_eV_per_atom": -0.497, "band_gap_with_spin_orbit_eV": 1.6, "least_direct_gap_with_spin_orbit_eV": 1.79, "dimensions_of_bonding": 3, "is_polar": true, "nearest_neighbours_Å": {"Si–P": 2.23, "Ir–Si": 2.31}, "neighbours": {"Ir1": "3 Si (1 at 2.34 and 2 at 2.35 Å) and 3 P (1 at 2.38, 1 at 2.45 and 1 at 2.47 Å)", "Ir2": "3 Si (1 at 2.31, 1 at 2.40 and 1 at 2.43 Å) and 3 P (2 at 2.40 and 1 at 2.42 Å)", "Si1, Si2 and Si3": "3 P at 2.24 to 2.33 Å and 1 Ir at 2.31 to 2.35 Å [SiP₃, with angles of 93 to 107°]", "Si4": "3 P (1 at 2.29, 1 at 2.32 and 1 at 2.34 Å) and 1 Ir at 2.34 Å [SiP₃, with angles of 92, 96 and 114°]", "Si5": "2 P at 2.26 and 2.42 Å and 2 Ir at 2.40 and 2.43 Å [1 more P at 3.31 Å]", "Si6": "4 P at 2.23 to 2.30 Å [SiP₄ tetrahedron, angles 103 to 119°]", "P1": "4 Si at 2.26 to 2.42 Å", "P2": "2 Si at 2.24 and 2.29 Å and 2 Ir at 2.45 and 2.47 Å", "P3, P4, P5 and P6": "3 Si at 2.23 to 2.34 Å and 1 Ir at 2.38 to 2.42 Å"}, "shortest_distances_of_other_pairs_Å": {"Si–Si": 3.12}, "lowest_mixture_of_other_formulas": [{"formula": "IrP3", "space_group": "Im-3", "share_of_atoms": 0.571, "formation_energy_eV_per_atom": -0.746, "structure_is_from": "the Materials Project"}, {"formula": "Si", "share_of_atoms": 0.429}], "energy_above_that_mixture_meV_per_atom": -75}, "measured": ["Measured on IrSi3P3 (Cm): smallest direct gap 1.8 eV (powder, diffuse reflectance)."], "notes_on_the_results": {"notes": ["Through its 3 P, Ir1 shares corners with 2 Ir (Ir–P–Ir 122°) and 7 Si. Through its 3 P, Ir2 shares corners with 9 Si. Through its 2 to 4 P, each Si shares corners with 1 to 5 Ir and 5 to 8 Si (Si–P–Si 89 to 117°).", "The crystal lies 31 meV per atom above another structure of this formula, one from our own calculations in space group Cm. That structure has a formation energy of −0.533 eV per atom and 16.7 Å³ per atom, and is listed with 7 atoms in its primitive cell. On its own mesh of k-points, that structure's gap is 1.6 eV in r²SCAN.", "The relaxed crystal is itself among the listed phases, one built by analogy with a form of CoSi₃P₃.", "No moments survive from a start with parallel spins.", "The band gap is indirect, from a point near k = (0.01, 0.46, 0.12) to a point near k = (0.42, 0.48, −0.06). The least direct gap lies at a point near k = (0.33, 0.43, 0.1). Here k is in the reciprocal axes of the conventional cell."]}, "run_times": {"relaxation_and_ground_state": ["The learned potential PET-MAD, first guess at the structure, which DFT may not use (28 atoms): 16 s on 4 vCPUs (AMD EPYC).", "r²SCAN single point, 2 runs (28 atoms): 15 s (24 k-points, spin-polarised) and 17 s (100 k-points) on 16 vCPUs (AMD EPYC).", "r²SCAN single point (28 atoms, 18 k-points): 22 s on 4 vCPUs (AMD EPYC).", "r²SCAN relaxation (28 atoms, 24 k-points, 6 steps): 17 s on 16 vCPUs (AMD EPYC).", "r²SCAN single point with band energies, 5 runs (28 atoms, 24 k-points): from 11 s (bands at 8 k-points) to 31 s (bands at 64 k-points) on 16 vCPUs (AMD EPYC), summing to 1.8 min.", "r²SCAN+SOC single point with band energies (28 atoms, 18 k-points, bands at 15 k-points): 33 s on 16 vCPUs (AMD EPYC).", "Together these used 53 vCPU-minutes."]}}